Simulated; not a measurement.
{"formula": "LiTaO3", "space_group": "R3c", "property": "a dopant's or impurity's charge states, levels and formation energy", "of": {"defect": "interstitial Co"}, "series": ["Guests between the atoms in LiTaO3 (R3c)", "Co between the atoms in different crystals"], "results": {"r²SCAN": {"method": {"name": "r²SCAN supercell at one k-point, searched from several starting structures in PBEsol, with more supplied afterwards, corrected for its size, and set against HSE06's band edges, with the energies of the states that are stable or nearly so from a larger supercell of 190 atoms", "program": "VASP 6.6.1 for the supercells and the alignment of the band edges, and our DFT code for the host's permittivities, gap in HSE06 and competing phases, with our own scripts for the search, the relaxations and the size correction", "known_error": "As it's run here, against 10 measured levels of interstitials (all in Si or Ge), this method was 0.08 eV off on average, or 7% of the gap (18% at worst), where guessing mid-gap is 27% off. Any that it didn't find in the gap (2) count as at its edge. That passed our mark. The tests of the method as it's run here weren't blind: the calculation, and our rules for which values count, were refined after results on those cases had been seen, though nothing was fitted to them. Formation energies were checked only for 8 interstitial 3d metals in Si, and were 0.43 eV (16%) from measured ones on average, and mostly too low.", "formation_energies": "They are VASP's, all lowered by 0.08 eV, which is our DFT code's difference from it on single points at a charge of +2, each with its own elements. That is because VASP's PAW files here are lighter. At a charge of +6 the shifted energy still lies about 0.15 eV above our DFT code's."}, "values": {"host_band_gap_in_HSE06_eV": 5.44, "stable_charges": [6, 5, 4, 3, 2, 1, 0], "further_charges_may_be_stable": true, "transition_levels": [{"charges": "+6/+5", "above_valence_band_eV": 0.58, "below_conduction_band_eV": 4.86}, {"charges": "+5/+4", "above_valence_band_eV": 0.82, "below_conduction_band_eV": 4.62}, {"charges": "+4/+3", "above_valence_band_eV": 1.26, "below_conduction_band_eV": 4.18}, {"charges": "+3/+2", "above_valence_band_eV": 2.44, "below_conduction_band_eV": 3.0}, {"charges": "+2/+1", "above_valence_band_eV": 3.95, "below_conduction_band_eV": 1.48}, {"charges": "+1/0", "above_valence_band_eV": null, "below_conduction_band_eV": null}], "formation_energy_with_fermi_level_at_valence_band_top_eV": {"+7": -9.95, "+6": -10.58, "+5": -9.99, "+4": -9.17, "+3": -7.92, "+2": -5.47, "+1": -1.52, "0": null}, "formation_energy_with_fermi_level_in_mid_gap_eV": -0.04, "growth_for_these_energies": {"favours_the_defect": "most", "chemical_potentials_from_elements_at_0_K_eV": {"Co": 0.0}, "in_equilibrium_with": ["elemental Co"]}, "unpaired_electrons": {"+6": 3, "+5": 2, "+4": 1, "+3": 0, "+2": 3, "+1": 2}, "capture_of_a_carrier": {"charge_before": 1, "captures": "hole", "zero_phonon_line_eV": 3.95, "relaxation_energy_eV": 1.38, "mean_phonon_energy_meV": null, "huang_rhys_factor": null, "classical_barrier_to_nonradiative_capture_eV": null, "emission_peak_if_radiative_eV": 2.57, "emission_width_at_300_K_eV": null}}, "bader_charges": {"method": "Bader's partition of r²SCAN's density in our DFT code, on VASP's structures and spins, in units of e. They are usually much smaller than formal charges.", "by_the_cell's_charge": {"+6": {"guest": 1.79, "nearest_neighbours": [{"element": "O", "count": 6, "mean_charge": -1.05, "in_the_perfect_crystal": -1.32}]}, "+5": {"guest": 1.76, "nearest_neighbours": [{"element": "O", "count": 6, "mean_charge": -1.12, "in_the_perfect_crystal": -1.32}]}, "+4": {"guest": 1.61, "nearest_neighbours": [{"element": "O", "count": 6, "mean_charge": -1.21, "in_the_perfect_crystal": -1.32}]}, "+3": {"guest": 1.41, "nearest_neighbours": [{"element": "Li", "count": 1, "mean_charge": 0.89, "in_the_perfect_crystal": 0.91}, {"element": "O", "count": 6, "mean_charge": -1.26, "in_the_perfect_crystal": -1.32}]}, "+2": {"guest": 1.39, "nearest_neighbours": [{"element": "O", "count": 6, "mean_charge": -1.32, "in_the_perfect_crystal": -1.32}]}, "+1": {"guest": 0.92, "nearest_neighbours": [{"element": "Li", "count": 1, "mean_charge": 0.88, "in_the_perfect_crystal": 0.91}, {"element": "Ta", "count": 1, "mean_charge": 2.93, "in_the_perfect_crystal": 3.05}, {"element": "O", "count": 6, "mean_charge": -1.34, "in_the_perfect_crystal": -1.32}]}}}, "second_code": {"method": "Our DFT code repeated the stable states in r²SCAN as single points on VASP's structures and spins, with its own PAW files and its own energies of the elements. It then searched each for a lower electronic state, with the spin free and the atoms held. The structures, the band edges, any change in a larger supercell and any hydrogen-like estimate are taken from the first calculation, so those aren't checked.", "levels_above_valence_band": {"(+6/+5)": {"VASP_eV": 0.58, "dft_eV": 0.59, "difference_as_percent_of_the_gap": 0.2}, "(+5/+4)": {"VASP_eV": 0.82, "dft_eV": 0.84, "difference_as_percent_of_the_gap": 0.3}, "(+4/+3)": {"VASP_eV": 1.26, "dft_eV": 1.35, "difference_as_percent_of_the_gap": 1.7}, "(+3/+2)": {"VASP_eV": 2.44, "dft_eV": 2.48, "difference_as_percent_of_the_gap": 0.7}, "(+2/+1)": {"VASP_eV": 3.95, "dft_eV": 3.97, "difference_as_percent_of_the_gap": 0.3}}, "formation_energy_from_the_elements_in_mid_gap": {"VASP_eV": 0.04, "dft_eV": -0.04}, "search_by_charge": {"+6": "It found no state more than 0.05 eV lower.", "+5": "It found no state more than 0.05 eV lower.", "+4": "It found no state more than 0.05 eV lower.", "+3": "It found no state more than 0.05 eV lower.", "+2": "It found no state more than 0.05 eV lower.", "+1": "It found no state more than 0.05 eV lower."}}, "g0w0": {"method": "Our DFT code ran G₀W₀ from r²SCAN, without spin–orbit coupling, on the host's own cell, with a k-mesh of 3×3×3, and on the defect's closed shells, with the supercell's 80 sites and one k-point. A closed shell's quasiparticle gives the level with the atoms held, and our own code corrects that for the cell's size, taking its charge as a point. VASP's energy of the relaxation that follows is added where an electron leaves, and subtracted where one arrives. A level that takes several electrons at once is the mean of its steps. These levels weren't converged in the cell's size or checked against measurements, and a d or f level can depend strongly on the functional from which G₀W₀ starts.", "host's_gap_eV": 5.8, "levels": {"(+4/+3)": {"r²SCAN's_level_as_percent_of_HSE06's_gap": 23, "G₀W₀'s_level_above_its_valence_band_eV": 1.23, "as_percent_of_its_gap": 21, "steps": [{"from_charge": 3, "to_charge": 4, "G₀W₀'s_level_with_the_atoms_held_eV": 0.62, "r²SCAN's_relaxation_energy_eV": 0.69, "change_in_a_larger_supercell_eV": -0.07}]}}}}, "HSE06": {"method": {"name": "HSE06 supercell at one k-point, with the atoms relaxed from where r²SCAN left them after a search in PBEsol, and also from where the other hybrid did, and from the structures that were supplied afterwards, and corrected for its size, with r²SCAN's changes of energy in a larger supercell of 190 atoms", "program": "Our DFT code, after the semilocal runs in VASP 6.6.1, with our own scripts for the search, the relaxations and the size correction", "known_error": "As it's run here, against 9 measured levels of interstitials (all in Si or Ge), this method was 0.13 eV off on average, or 12% of the gap (28% at worst), where guessing mid-gap is 26% off. Any that it didn't find in the gap (2) count as at its edge. That missed our pass mark, since it lacked over a fifth of the levels. It gave no value for 1 more. The tests of the method as it's run here weren't blind: the calculation, and our rules for which values count, were refined after results on those cases had been seen, though nothing was fitted to them."}, "values": {"host_band_gap_eV": 5.43, "stable_charges": null, "transition_levels": [{"charges": "+4/+3", "above_valence_band_eV": 0.98, "below_conduction_band_eV": 4.45}, {"charges": "+3/+2", "above_valence_band_eV": 1.78, "below_conduction_band_eV": 3.65}, {"charges": "+2/+1", "above_valence_band_eV": 4.46, "below_conduction_band_eV": 0.96}, {"charges": "+1/0", "above_valence_band_eV": null, "below_conduction_band_eV": null}], "capture_of_a_carrier": {"charge_before": 4, "captures": "electron", "zero_phonon_line_eV": 4.45, "relaxation_energy_eV": 0.83, "mean_phonon_energy_meV": 75, "huang_rhys_factor": 11.0, "classical_barrier_to_nonradiative_capture_eV": 3.93, "emission_peak_if_radiative_eV": 3.62, "emission_width_at_300_K_eV": 0.62}}}, "DD-RSH-CAM": {"method": {"name": "DD-RSH-CAM supercell at one k-point, with the atoms relaxed from where r²SCAN left them after a search in PBEsol, and corrected for its size, with r²SCAN's changes of energy in a larger supercell of 190 atoms", "program": "Our DFT code, after the semilocal runs in VASP 6.6.1, with our own scripts for the search, the relaxations and the size correction", "known_error": "As it's run here, against 9 measured levels of interstitials (all in Si or Ge), this method was 0.23 eV off on average, or 20% of the gap (54% at worst), and mostly too high, where guessing mid-gap is 26% off. Any that it didn't find in the gap (2) count as at its edge. That missed our pass mark, since it lacked over a fifth of the levels. It gave no value for 1 more. The tests of the method as it's run here weren't blind: the calculation, and our rules for which values count, were refined after results on those cases had been seen, though nothing was fitted to them."}, "values": {"stable_charges": null, "transition_levels": null}}}, "agreement": "This defect has no settled list of stable charges in HSE06 or DD-RSH-CAM, so the functionals aren't compared on those, or on whether it has donor or acceptor levels. Of the levels that can be compared, (+3/+2) differs most: r²SCAN and HSE06 put it 45% and 33% of the way up their gaps, and differ by 12% of the gap. Levels that aren't settled in r²SCAN, HSE06 and DD-RSH-CAM are left out of this comparison, and may differ more. These results aren't independent: they share the structures that were supplied, the hybrids otherwise start from r²SCAN's structures and spins, or from each other's, and try no other charge, and r²SCAN takes HSE06's band edges.", "formation_energy_from_the_elements_in_mid_gap": {"about": "The guest comes from its element at 0 K, and any atom that it replaces returns to its own, so no compound limits their chemical potentials. The Fermi level is in the middle of HSE06's gap, and each method has its own lowest charge there. The elements have r²SCAN's structures and magnetic orders in each method, but for weak moments and moves worth under 0.05 eV, and any change that r²SCAN found in a larger supercell is added in each, unless the notes on HSE06 say otherwise. Unless it's noted otherwise, the r²SCAN and rev-vdW-DF2 values are VASP's, shifted by our DFT code's difference from it on single points in r²SCAN. The HSE06 value comes from the same code and supercells as its levels, with no dispersion forces. The rev-vdW-DF2 value comes from single points in VASP on r²SCAN's structures and spins, at each charge within 0.5 eV of the lowest in r²SCAN. HSE06's and rev-vdW-DF2's formation energies haven't been checked against measurements. The charge in mid-gap is +2 in r²SCAN, +2 in HSE06, +3 in rev-vdW-DF2. HSE06's value rests on elemental Co, and a hybrid is poorly suited to a magnetic metal.", "r²SCAN": {"program": "VASP, shifted towards our DFT code", "charge": 2, "energy_eV": -0.04}, "HSE06": {"program": "our DFT code", "charge": 2, "energy_eV": -1.2, "by_charge_with_fermi_level_at_valence_band_top_eV": {"+4": -9.38, "+3": -8.4, "+2": -6.62, "+1": -2.16}}, "rev-vdW-DF2": {"program": "VASP, shifted towards our DFT code", "charge": 3, "energy_eV": 0.64}, "agreement": {"on_the_sign": "they disagree", "spread_eV": 1.84, "spread_as_percent_of_the_mean_size": 294}}, "explaining_quantities": {"about": "These are for the first supercell, and the charges that came out stable, except those whose energy is only an estimate. Each functional relaxes from the last one's structure, and stops once it's predicted to gain under 8 meV more (16 in r²SCAN, after its first step), so distances may be a few hundredths of an Å off its own minimum, or still the last one's. One k-point can split bonds that should be equal, by as much as 6% for a soft centre in a narrow gap, and so a splitting of that size doesn't show a real distortion. A guest's move off its site may be false too. Orbitals are Kohn–Sham ones at the supercell's one k-point, which misses the band edges, and count from that functional's own valence-band top with no correction for the cell's charge, so they aren't transition levels. The nearest atoms needn't all be bonded.", "host_band_edges_on_r²SCAN's_structure_with_the_mean_potentials_aligned": {"r²SCAN": {"valence_band_top_eV": 0.0, "conduction_band_bottom_eV": 4.33}, "HSE06": {"valence_band_top_eV": -0.72, "conduction_band_bottom_eV": 4.71}}, "host_static_permittivity_in_r²SCAN_principal_values": [34.2, 39.5, 39.5], "r²SCAN": {"moments_and_shares": "within VASP's atomic spheres", "by_charge": {"+6": {"nearest_atoms_Å": {"O": [1.8, 1.81, 1.82, 1.89, 1.92, 1.93]}, "largest_move_of_a_host_atom_Å": 3.1, "the_cell's_moment_μB": 3, "moment_on_the_guest_μB": 1.28, "highest_filled_orbital": {"eV": -0.06, "percent_on_the_guest": 1}, "lowest_empty_orbital": {"eV": 0.5, "percent_on_the_guest": 42}}, "+5": {"nearest_atoms_Å": {"O": [1.77, 1.86, 1.88, 1.92, 1.93, 1.94]}, "largest_move_of_a_host_atom_Å": 3.06, "the_cell's_moment_μB": 2, "moment_on_the_guest_μB": 1.24, "highest_filled_orbital": {"eV": 0.14, "percent_on_the_guest": 31}, "lowest_empty_orbital": {"eV": 0.69, "percent_on_the_guest": 58}}, "+4": {"nearest_atoms_Å": {"O": [1.84, 1.86, 1.89, 1.89, 1.95, 1.95], "Li": [2.25]}, "largest_move_of_a_host_atom_Å": 0.53, "the_cell's_moment_μB": 1, "moment_on_the_guest_μB": 0.87, "highest_filled_orbital": {"eV": 0.28, "percent_on_the_guest": 52}, "lowest_empty_orbital": {"eV": 1.11, "percent_on_the_guest": 76}}, "+3": {"nearest_atoms_Å": {"O": [1.9, 1.9, 1.91, 1.97, 1.97, 1.97], "Li": [2.23]}, "largest_move_of_a_host_atom_Å": 0.52, "the_cell's_moment_μB": 0, "highest_filled_orbital": {"eV": 0.86, "percent_on_the_guest": 74}, "lowest_empty_orbital": {"eV": 3.44, "percent_on_the_guest": 68}}, "+2": {"nearest_atoms_Å": {"O": [2.02, 2.03, 2.03, 2.19, 2.22, 2.24]}, "largest_move_of_a_host_atom_Å": 3.07, "the_cell's_moment_μB": 3, "moment_on_the_guest_μB": 2.66, "highest_filled_orbital": {"eV": 1.79, "percent_on_the_guest": 89}, "lowest_empty_orbital": {"eV": 3.68, "percent_on_the_guest": 83}}, "+1": {"nearest_atoms_Å": {"O": [2.11, 2.11, 2.12, 2.12, 2.13, 2.14], "Li": [2.22], "Ta": [2.42]}, "largest_move_of_a_host_atom_Å": 0.5, "the_cell's_moment_μB": 2, "moment_on_the_guest_μB": 1.96, "highest_filled_orbital": {"eV": 2.82, "percent_on_the_guest": 89}, "lowest_empty_orbital": {"eV": 4.43, "percent_on_the_guest": 1}}}}, "HSE06": {"moments_and_shares": "Hirshfeld's and Voronoi's, in our DFT code", "by_charge": {"+7": {"is_settled": false, "nearest_atoms_Å": {"O": [1.85, 1.85, 1.91, 1.91, 1.94, 1.94]}, "largest_move_of_a_host_atom_Å": 1.76, "the_cell's_moment_μB": 0, "highest_filled_orbital": {"eV": 0.28, "percent_on_the_guest": 25}, "lowest_empty_orbital": {"eV": 4.94, "percent_on_the_guest": 54}}, "+4": {"is_settled": false, "nearest_atoms_Å": {"O": [1.82, 1.84, 1.85, 1.89, 1.94, 1.94], "Li": [2.26]}, "largest_move_of_a_host_atom_Å": 0.55, "the_cell's_moment_μB": 1, "moment_on_the_guest_μB": 1.04, "highest_filled_orbital": {"eV": -0.02, "percent_on_the_guest": 1}, "lowest_empty_orbital": {"eV": 3.03, "percent_on_the_guest": 78}}, "+3": {"is_settled": false, "nearest_atoms_Å": {"O": [1.88, 1.88, 1.88, 1.97, 1.97, 1.97], "Li": [2.23]}, "largest_move_of_a_host_atom_Å": 0.54, "the_cell's_moment_μB": 0, "highest_filled_orbital": {"eV": 0.13, "percent_on_the_guest": 34}, "lowest_empty_orbital": {"eV": 5.02, "percent_on_the_guest": 54}}, "+2": {"is_settled": false, "nearest_atoms_Å": {"O": [2.03, 2.04, 2.05, 2.19, 2.22, 2.24]}, "largest_move_of_a_host_atom_Å": 3.07, "the_cell's_moment_μB": 3, "moment_on_the_guest_μB": 2.69, "highest_filled_orbital": {"eV": 1.02, "percent_on_the_guest": 76}, "lowest_empty_orbital": {"eV": 5.46, "percent_on_the_guest": 9}}, "+1": {"is_settled": false, "nearest_atoms_Å": {"O": [2.11, 2.11, 2.11, 2.15, 2.15, 2.16], "Li": [2.21], "Ta": [2.42]}, "largest_move_of_a_host_atom_Å": 0.51, "the_cell's_moment_μB": 2, "moment_on_the_guest_μB": 1.95, "highest_filled_orbital": {"eV": 2.52, "percent_on_the_guest": 84}, "lowest_empty_orbital": {"eV": 5.57, "percent_on_the_guest": 1}}}}}, "structure": {"host": {"relaxed_in": "r²SCAN", "relaxed_by": "our DFT code", "cell": {"a": 5.137, "c": 13.801}, "sites": [["Li", "6a", 0, 0, 0], ["Ta", "6a", 0, 0, 0.2171], ["O", "18b", 0.0471, 0.3436, 0.286]], "starting_structure": "a measured one from the Crystallography Open Database"}, "defect_in_r²SCAN": {"supercell_vectors_Å": [[5.137, -8.898, 0.0], [-5.137, -8.898, 0.0], [-5.137, -2.966, -9.201]], "the_16_nearest_atoms_from_the_guest_by_charge_Å": {"+6": [["O", -1.6, 0.0, -0.83], ["O", 0.77, 1.41, -0.82], ["O", 0.84, -1.37, -0.85], ["O", -0.58, -1.31, 1.24], ["O", -0.84, 1.19, 1.26], ["O", 1.48, 0.11, 1.24], ["Ta", 0.02, 0.01, 2.86], ["Li", 2.65, -1.43, 0.41], ["Ta", 0.03, -3.08, 0.36], ["Ta", -2.68, 1.53, 0.4], ["Ta", 2.65, 1.61, 0.36], ["O", 3.08, 0.06, -0.96], ["O", -1.48, -2.73, -0.95], ["O", -1.65, 2.69, -0.95], ["Li", -2.59, -1.45, 1.9], ["Li", 0.0, 3.02, 1.9]], "+5": [["O", 0.76, 1.38, -0.83], ["O", -1.65, -0.02, -0.85], ["O", -0.58, -1.31, 1.22], ["O", -0.85, 1.18, 1.26], ["O", 0.88, -1.49, -0.86], ["O", 1.49, 0.08, 1.24], ["Ta", 0.01, 0.0, 2.85], ["Li", 2.59, -1.46, 0.39], ["Ta", -2.68, 1.49, 0.38], ["Ta", 0.05, -3.08, 0.32], ["Ta", 2.66, 1.56, 0.35], ["O", 3.12, 0.06, -0.96], ["O", -1.67, 2.7, -0.95], ["O", -1.53, -2.8, -0.94], ["Li", -2.59, -1.48, 1.9], ["Li", -0.01, 2.99, 1.91]], "+4": [["O", -0.59, 1.34, -1.12], ["O", 1.48, -0.16, -1.12], ["O", -0.87, -1.22, -1.15], ["O", -1.61, 0.01, 0.98], ["O", 0.82, -1.46, 0.99], ["O", 0.87, 1.43, 1.0], ["Li", 0.03, 0.0, 2.25], ["Ta", 0.01, -0.04, -2.63], ["Ta", 0.01, 3.04, 0.09], ["Ta", -2.62, -1.56, 0.07], ["Ta", 2.65, -1.52, 0.1], ["Li", -2.6, 1.49, -0.6], ["Li", 0.03, -3.01, -0.6], ["Li", 2.62, 1.5, -0.58], ["O", -1.61, 2.74, 1.08], ["O", -1.57, -2.79, 1.09]], "+3": [["O", -0.62, 1.37, -1.16], ["O", -0.88, -1.23, -1.16], ["O", 1.51, -0.15, -1.16], ["O", -1.7, 0.04, 0.99], ["O", 0.89, 1.45, 0.99], ["O", 0.82, -1.5, 0.99], ["Li", 0.0, 0.0, 2.23], ["Ta", 0.0, -0.01, -2.58], ["Ta", 2.62, -1.5, 0.08], ["Ta", -0.01, 3.02, 0.07], ["Ta", -2.61, -1.53, 0.07], ["Li", 0.01, -3.0, -0.61], ["Li", -2.6, 1.49, -0.61], ["Li", 2.6, 1.51, -0.6], ["O", -1.59, -2.79, 1.08], ["O", -1.62, 2.77, 1.08]], "+2": [["O", 0.95, 1.65, -0.67], ["O", -1.91, 0.06, -0.69], ["O", 0.97, -1.65, -0.67], ["O", -0.63, -1.4, 1.56], ["O", -0.91, 1.26, 1.58], ["O", 1.6, 0.09, 1.57], ["Ta", 0.0, 0.0, 2.99], ["Li", 2.58, -1.48, 0.67], ["Ta", -0.01, -3.01, 0.63], ["Ta", 2.6, 1.52, 0.64], ["Ta", -2.62, 1.51, 0.66], ["O", 3.15, 0.02, -0.69], ["O", -1.55, -2.78, -0.69], ["O", -1.68, 2.77, -0.69], ["O", -1.01, -1.29, -2.98], ["Ta", -2.59, -1.47, -1.66]], "+1": [["O", -0.69, 1.53, -1.28], ["O", 1.67, -0.2, -1.28], ["O", -1.0, -1.37, -1.28], ["O", 0.96, 1.56, 1.07], ["O", -1.84, 0.03, 1.07], ["O", 0.87, -1.63, 1.07], ["Li", -0.02, -0.02, 2.22], ["Ta", -0.01, -0.02, -2.42], ["Ta", -0.03, 2.95, 0.07], ["Ta", 2.57, -1.48, 0.08], ["Ta", -2.56, -1.52, 0.07], ["Li", 2.6, 1.48, -0.59], ["Li", -2.6, 1.5, -0.6], ["Li", -0.01, -3.01, -0.6], ["O", -1.65, 2.74, 1.07], ["O", 3.2, 0.04, 1.07]]}}}, "notes": {"on all the methods": ["Charges from +7 to +1 were calculated, in a supercell of 80 atoms whose images lie 10.3 Å apart. There, at one mean-value k-point, away from Γ, VASP relaxed 138 defect structures with PBEsol, and then, with r²SCAN, the best at each charge that the defect held. A relaxation stops, often at its first step in the second functional, once it is predicted to gain under 4 meV more in the first or 8 meV in the second (16 after its first step), and that gain is counted. One that runs out of steps may have up to 50 meV left. The size correction (after Kumagai and Oba) uses a static permittivity of 34 to 39 by axis. Of the structures in PBEsol, 76 began from random places, at charges of +7, +6, +5, +4, +3, +2 and +1, and six of these came to no usable end. Where PBEsol left other forms near the best there, the lowest few were relaxed in r²SCAN too. Last, three in PBEsol began from the best structure of a nearby charge. That stage found no clearly lower state that is counted. Since the first supercell's size can decide between close structures, two more of them, at charges of +6 and +5, were relaxed in r²SCAN in a larger one too. So was one that came of relaxing a winner's structure at a nearby charge in the first supercell, at a charge of +7. For the charge +5 such a structure lies 0.10 eV (2% of HSE06's gap) below the earlier choice there, and 0.11 eV above it in the first supercell. It takes that one's place in both cells. Of those, one gave no usable comparison. Unless it was supplied later, a structure that was replaced didn't go on to the hybrids, in which it could be the lower. After all that, three more structures were supplied, since other runs of ours suggested a lower state or a further stable charge. At +6, +5 and +2 there were three that we had reached by relaxations, at this charge or others, from a structure that our searches by DFT had found for another guest in this crystal. Each was relaxed in r²SCAN in the first supercell and, if it was sound there, in the larger one, which decides. That lowered r²SCAN's own state by 0.40 eV at +6, 0.16 eV at +5 and 0.47 eV at +2. Each form that we had reached so was also tried in PBEsol at any nearby charge where it seemed promising, and only the best were supplied.", "But for what was supplied, only its likeliest places and some random ones were calculated, so a lower one may have been missed.", "A guest that takes a host atom's site, and leaves that atom between the others, can count as this defect too, but the search often misses such forms. The values aren't compared with those of the two as separate defects, which may cost less.", "Every value leaves out spin–orbit coupling, which in r²SCAN narrows the host's gap by 0.12 eV (3%).", "The host was relaxed with its symmetry kept. On a coarser k-mesh that both codes took, VASP's gap with the supercell's PAW files differs from our DFT code's in HSE06 by −0.098 eV (−1.8%), and in DD-RSH-CAM by −0.198 eV (−3.0%). The conduction-band bottom is set by our DFT code's gap, so depths below it from VASP's cells would change by as much against VASP's own.", "DD-RSH-CAM's share of exact exchange comes from the electronic permittivity in r²SCAN, and wasn't made self-consistent. Fitted to the screening in the random-phase approximation on r²SCAN's bands, its inverse range is 1.42 Å⁻¹.", "The search can still miss a lower structure. In 91 settled defects of a random sample, twelve further random starting structures at each charge that they held lowered the least energy at some Fermi level by over 0.1 eV in 11, in r²SCAN's first supercell. The median of those falls was 0.4 eV (17% of the gap), and the largest 1.9 eV. Counting unstable charges too, 27 of 424 states fell by over 0.1 eV. This record's values include no such further random structures.", "To scale any error here, 0.1 eV is 1.8% of this crystal's gap in HSE06. The tests and other runs of ours that the methods' notes cite mostly used earlier builds of the programs."], "on r²SCAN": ["Aligned by the mean electrostatic potential, HSE06's valence-band top lies 0.72 eV below r²SCAN's, and its conduction-band bottom 0.38 eV above r²SCAN's, whose gap is 4.33 eV with the supercell's settings. Unless it is said below, a deep level stays put while those edges move, so its depth changes by that edge's shift.", "With r²SCAN, VASP also relaxed the states that are stable or nearly so in a larger supercell, of 190 atoms whose images lie 13.7 Å apart, and corrected them likewise. That changed their energies by +0.02 eV at +6, +0.10 eV at +5, +0.26 eV at +4, +0.19 eV at +3, +0.04 eV at +2 and +0.03 eV at +1. One more state was run in that cell, but at a charge of +7, not every run there finished and came to rest, so its energy is less sure. The results include those changes, while the structures and the relaxation that follows a capture are the first cell's. Any other charge takes the change of the nearest one that was repeated, or of that one's earlier structure where the larger cell chose another. Counting from the valence-band top, and with the structures that the larger cell chose, the first cell alone gave (+7/+6) at 0.07 eV; (+6/+5) at 0.50 eV; (+5/+4) at 0.67 eV; (+4/+3) at 1.33 eV; (+3/+2) at 2.59 eV; (+2/+1) at 3.96 eV; (+1/0) not settled. A still larger cell might move (+5/+4) and (+3/+2) by up to as much again, either way.", "The level (+1/0) isn't given: a further electron may well be held like the one before it, but this method can't show how deeply. It isn't known whether the defect can turn negative.", "At a charge of +3, it has 6 O at 1.90 to 1.97 Å and 1 Li at 2.23 Å. At a charge of +2, with three unpaired electrons and 90% of the atoms' spin on one Co, it has 6 O at 2.02 to 2.24 Å, and one Li atom has moved 3.1 Å away from it. At a charge of +4, with one unpaired electron and 81% of the atoms' spin on one Co, it has 6 O at 1.84 to 1.95 Å. At a charge of +1, with two unpaired electrons and 86% of the atoms' spin on one Co, it has 6 O at 2.11 to 2.14 Å, 1 Li at 2.22 Å and 1 Ta at 2.42 Å. At a charge of +5, with two unpaired electrons and 59% of the atoms' spin on one Co, it has 6 O at 1.77 to 1.94 Å, and one Li atom has moved 3.1 Å away from it.", "At a charge of +7 it or the atoms near it can rearrange, but the best such structure that was found misses being stable by 0.63 eV where it comes nearest: it has 6 O at 1.86 Å and 1 Li at 2.21 Å, and one Li atom has moved 1.7 Å away from it.", "At a charge of +1 the defect can capture a hole from the valence-band top, which frees 3.95 eV. The atoms then rearrange, by 16.3 amu^½ Å in mass-weighted distance, and give 1.38 eV to phonons, so the emission peaks at 2.57 eV. Of that relaxation, 0.36 eV is the correction for the cell's size, mostly for the ions' polarisation beyond it. The motion and its forces are only those within the cell. An atom moves by 1.5 Å or more, even to the nearest copy of the final structure. Any error in HSE06's gap passes into these energies. So this capture's relaxation may include a step from one well to another, which one pair of parabolas doesn't describe, and no phonon energy, Huang–Rhys factor, barrier or width is given. This isn't the light of a transition within Co's own d or f shells, which wasn't calculated. The hole is taken from its band's edge, though by this method it first traps itself in this crystal, by 0.79 eV, which would lower the zero-phonon line by as much. In our tests of an earlier version of this method in GaN, emission peaks were 0.15 to 0.9 eV too low, or 4 to 26% of its gap. The guest has a host atom's site at a charge of +2 but not at +1, so the zero-phonon line and any relaxation energy include that rearrangement, which a capture may not bring about.", "Where Co has a partly filled d or f shell, its levels are less sure, since r²SCAN misplaces such a shell. At a charge of +6 the correction for the cell's size is 2.5 eV. It takes the charge as a point, and hasn't been tested here at so high a charge, so what rests on that state is less sure than usual.", "These numbers aren't settled, and are only for information. With the Fermi level at the valence-band top, the formation energy came out at 3.90 eV or less at a charge of 0. A bound isn't a run's energy, but that of the next charge with a weakly bound carrier added.", "With the Fermi level less than 2.74 eV above the valence-band top its energy is below zero, so it would form until it had pushed the Fermi level back.", "The size correction reaches 2.5 eV in the first supercell, so the energy at a charge of +7, +6 and +5 is less sure. The level (+6/+5) lies inside r²SCAN's own valence band, and would leave the gap if it moved with that edge to HSE06's. By this method, the last hole at a charge of +6 and +5 is bound hardly more deeply, if at all, than one that traps itself in the perfect crystal, which gains 0.79 eV with its self-interaction avoided. So it may belong or pass to the host, and those charges may not be stable. The charge +5 is stable by only 0.12 eV, which is within this method's error, so it may not be stable at all. Its structure at a charge of +6 isn't described here, and may differ by bonds that are broken or made. In such a compound of Ta, HSE06's gap may be too wide as well as too narrow, and the levels' depths err with it. The edges' error also passes into the formation energies of charged states, and of those with a shallow or localised carrier.", "The chemical potentials rest on energies at 0 K in r²SCAN, by our DFT code, of the elements, the host and any competing phases, each relaxed within its symmetry and searched for lower magnetic states in small cells. Those phases were picked from lists of known and predicted crystals by earlier calculations and learned potentials' estimates, so one may have been missed. Unmeasured cells that seem to be only the host with a little of the guest weren't counted.", "At a charge of +6, +5 and +2 it has in effect taken one Li's site in the first supercell, so the atom without a site is the host's.", "Only the nearest neighbours are listed, so longer bonds may be left out."], "on HSE06": ["Our DFT code then relaxed the perfect cell and 14 of the defect's structures in HSE06, on the same lattice. The perfect cell's atoms moved by up to 0.02 Å, which gained 0.08 eV, and the defect's structures were given the same moves beforehand. The valence-band top and the gap of 5.43 eV are HSE06's by our DFT code for the crystal's own cell, whose atoms were relaxed likewise, but on a k-mesh and with its symmetry kept. That narrowed the gap by 0.01 eV.", "At a charge of +7, some of the holes are in a bond between the host's own O atoms. In HSE06 the lowest such bond that we found in the perfect crystal, calculated likewise, has its own level (+2/0) 0.88 eV above the valence-band top. The defect's state in HSE06 lies 1.06 eV higher than it would with such holes in such bonds far away (by that bond's energy in the first supercell), so they are taken as the host's, and that method counts no charge from +7 up. Whether a charge more positive than +4 is stable isn't known.", "At each structure's end our DFT code searched for a lower electronic state, with the net spin free. The atoms were held in that search, so it can miss a state that is lower only once they have moved. For the states that count it found none more than 0.03 eV lower.", "At a charge of +7 the defect was also relaxed from the structure and spin that it has in DD-RSH-CAM, which gave no clearly lower state that it holds tightly. At a charge of +3 the defect was also relaxed from the structure and spin that it has in DD-RSH-CAM, which gave no clearly lower state that it holds tightly. Last, this hybrid relaxed the defect straight from each supplied structure. At +6, +5 and +2 that gave the state that counts, whose gain on relaxing is from there.", "With r²SCAN, VASP also relaxed the states that are stable or nearly so in a larger supercell, of 190 atoms whose images lie 13.7 Å apart, and corrected them likewise. That changed their energies by +0.02 eV at +6, +0.10 eV at +5, +0.26 eV at +4, +0.19 eV at +3, +0.04 eV at +2 and +0.03 eV at +1. One more state was run in that cell, but at a charge of +7, not every run there finished and came to rest, so its energy is less sure. HSE06 wasn't run in that cell, and its energies at those charges are given the same changes. A still larger cell might move a level by up to as much again, either way. Any other charge takes the change of the nearest one that was repeated, or of that one's earlier structure where the larger cell chose another.", "As the Fermi level rises through the gap, the defect's charge seems to go from +7 to +4, then +3, then +2, then +1, then 0. (+7/+4) isn't settled, and came out 0.53 eV above the valence-band top and 4.90 eV below the conduction-band bottom. It takes more than one electron at once (negative U), and there the charge +6 lies 0.30 eV higher and +5 lies 0.16 eV higher. (+4/+3) lies 0.98 eV above the valence-band top and 4.45 eV below the conduction-band bottom. (+3/+2) lies 1.78 eV above the valence-band top and 3.65 eV below the conduction-band bottom. (+2/+1) lies 4.46 eV above the valence-band top and 0.96 eV below the conduction-band bottom. (+1/0) isn't settled: at a charge of 0, a further electron may well be held like the one before it, but this method can't show by how much. It isn't known whether the defect can turn negative.", "Counting from the valence-band top, the study from r²SCAN's energies, in HSE06's gap of 5.44 eV on r²SCAN's structure, has (+6/+5) at 0.58 eV; (+5/+4) at 0.82 eV; (+4/+3) at 1.26 eV; (+3/+2) at 2.44 eV; (+2/+1) at 3.95 eV; (+1/0) not settled.", "At a charge of +3, it has 6 O at 1.88 to 1.97 Å and 1 Li at 2.23 Å. At a charge of +4, with one unpaired electron and 88% of the atoms' spin on one Co, it has 6 O at 1.82 to 1.94 Å. At a charge of +2, with three unpaired electrons and 90% of the atoms' spin on one Co, it has 6 O at 2.03 to 2.24 Å, and one Li atom has moved 3.1 Å away from it. At a charge of +1, with two unpaired electrons and 87% of the atoms' spin on one Co, it has 6 O at 2.11 to 2.16 Å, 1 Li at 2.21 Å and 1 Ta at 2.42 Å. At a charge of +7, it has 6 O at 1.85 to 1.94 Å, and one Li atom has moved 1.8 Å away from it, and two O have formed a bond of 1.46 Å.", "The defect's own relaxation in HSE06 gained 3.55 eV at +7, 0.31 eV at +6, 0.19 eV at +5, 0.04 eV at +4, 0.03 eV at +3, 0.01 eV at +2 and 0.02 eV at +1.", "At a charge of +4 the defect can capture an electron from the conduction-band bottom, which frees 4.45 eV. The atoms then move, by 1.6 amu^½ Å in mass-weighted distance, and give 0.83 eV to phonons, so the emission peaks at 3.62 eV. Of that relaxation, 0.38 eV is the correction for the cell's size, mostly for the ions' polarisation beyond it. The motion and its forces are only those within the cell. By the forces that set off that motion, the phonons' mean energy is 75 meV, and so the Huang–Rhys factor is 11. That makes the band 0.59 eV wide at half its height in the cold, and 0.62 eV at 300 K. The two states' parabolas cross 3.9 eV up, which is the classical barrier to capture without light. Any error in HSE06's gap passes into these energies. Stiff modes rule the phonons' mean energy, so the Huang–Rhys factor is a lower bound. This isn't the light of a transition within Co's own d or f shells, which wasn't calculated. This hybrid's light, as it's calculated here, wasn't checked against measurement.", "Where Co has a partly filled d or f shell, its levels are less sure, since its starting structures and spins come mostly from semilocal functionals, and a hybrid too can misplace such a shell. At a charge of +7 the correction for the cell's size is 1.2 eV. It takes the charge as a point, and hasn't been tested here at so high a charge, so what rests on that state is less sure than usual.", "In such a compound of Ta, HSE06's gap may be too wide as well as too narrow, and the levels' depths err with it.", "No charge more positive than +7 was calculated, though it may reach one, so a level may be missing, and the formation energy too high.", "At a charge of +2 it has in effect taken one Li's site in the first supercell, so the atom without a site is the host's.", "Only the nearest neighbours are listed, so longer bonds may be left out."], "on DD-RSH-CAM": ["Our DFT code then relaxed the perfect cell and nine of the defect's structures in DD-RSH-CAM, on the same lattice. The perfect cell's atoms moved by up to 0.04 Å, which gained 0.30 eV, and the defect's structures were given the same moves beforehand. The valence-band top and the gap of 6.54 eV are DD-RSH-CAM's by our DFT code for the crystal's own cell, whose atoms were relaxed likewise, but on a k-mesh and with its symmetry kept. That narrowed the gap by 0.01 eV. DD-RSH-CAM's share of exact exchange falls from 100% at short range to 22% at long range, which is the inverse of the crystal's electronic permittivity, and is half way between at 0.3 Å. Where a band edge is made of d levels whose shell isn't full, DD-RSH-CAM's gap can be far too wide: by 1 to 3 eV in the monoxides from MnO to NiO (Liu et al., 2020, J. Phys.: Condens. Matter 32, 015502). In our tests it is 0.7 eV too wide in TiO₂, whose shell is empty, and in LiCoO₂, whose cobalt has no moment, it is 6.5 eV where HSE06 gives 4.2.", "At each structure's end our DFT code searched for a lower electronic state, with the net spin free. The atoms were held in that search, so it can miss a state that is lower only once they have moved. At a charge of +7 the state that counts is that search's, with four unpaired electrons, and lies 0.83 eV below the state with no net spin from which the search began, which is part of its gain on relaxing. At a charge of +5 the state that counts is that search's, with four unpaired electrons, and lies 0.07 eV below the state with two unpaired electrons from which the search began, which is part of its gain on relaxing. At a charge of +3 the state that counts is that search's, with four unpaired electrons, and lies 0.87 eV below the state with no net spin from which the search began, which is part of its gain on relaxing.", "This hybrid was run on no supplied structure.", "With r²SCAN, VASP also relaxed the states that are stable or nearly so in a larger supercell, of 190 atoms whose images lie 13.7 Å apart, and corrected them likewise. That changed their energies by +0.02 eV at +6, +0.10 eV at +5, +0.26 eV at +4, +0.19 eV at +3, +0.04 eV at +2 and +0.03 eV at +1. One more state was run in that cell, but at a charge of +7, not every run there finished and came to rest, so its energy is less sure. DD-RSH-CAM wasn't run in that cell, and its energies at those charges are given the same changes. A still larger cell might move a level by up to as much again, either way. Any other charge takes the change of the nearest one that was repeated, or of that one's earlier structure where the larger cell chose another. But the hybrid's state takes +0.40 eV at +5 and +0.12 eV at +2 instead, which is r²SCAN's change for another of its structures or spins.", "Its levels in DD-RSH-CAM aren't settled, since not every run finished soundly.", "Counting from the valence-band top, the study from r²SCAN's energies, in HSE06's gap of 5.4 eV, has (+6/+5) at 0.58 eV; (+5/+4) at 0.82 eV; (+4/+3) at 1.26 eV; (+3/+2) at 2.44 eV; (+2/+1) at 3.95 eV; (+1/0) not settled. That puts (+6/+5) 4.86 eV, (+5/+4) 4.62 eV, (+4/+3) 4.18 eV, (+3/+2) 3.00 eV and (+2/+1) 1.48 eV below HSE06's conduction-band bottom.", "These further numbers aren't settled. By DD-RSH-CAM's own states, at +7, +5, +4, +3, +2 and +1, (+7/+3) lies 1.45 eV above the valence-band top, (+3/+2) lies 2.65 eV above the valence-band top and (+2/+1) lies 0.99 eV below the conduction-band bottom."]}, "run_times": ["HSE06 single point, with a search for lower states, in our DFT code (80 atoms): 482 s on 8 vCPUs (AMD EPYC).", "HSE06 relaxation, with a search for lower states, in our DFT code, 13 runs (80 to 81 atoms): 239 to 14,046 s each on 8 vCPUs (AMD EPYC, Intel Xeon).", "HSE06 band edges of the host in our DFT code (10 atoms): 16 s on 16 vCPUs (AMD EPYC).", "HSE06 relaxation of the host's own cell in our DFT code (10 atoms): 72 s on 8 vCPUs (Intel Xeon).", "HSE06 band edges of the host in our DFT code (10 atoms): 183 s on 8 vCPUs (Intel Xeon).", "DD-RSH-CAM single point, with a search for lower states, in our DFT code (80 atoms): 613 s on 8 vCPUs (AMD EPYC).", "DD-RSH-CAM relaxation, with a search for lower states, in our DFT code, 10 runs (80 to 81 atoms): 610 to 35,854 s each on 8 vCPUs (AMD EPYC, Intel Xeon).", "DD-RSH-CAM band edges of the host in our DFT code (10 atoms): 32 s on 16 vCPUs (AMD EPYC).", "DD-RSH-CAM relaxation of the host's own cell in our DFT code (10 atoms): 115 s on 8 vCPUs (AMD EPYC).", "DD-RSH-CAM band edges of the host in our DFT code (10 atoms): 120 s on 8 vCPUs (AMD EPYC).", "DD-RSH-CAM relaxation, with a search for lower states, in our DFT code, which ended unfinished: 21,622 s on 8 vCPUs (Intel Xeon).", "HSE06 relaxation, with a search for lower states, in our DFT code, 3 runs (81 atoms): 35 to 59 s each on one H100.", "HSE06 single point, with a search for lower states, in our DFT code (81 atoms): 14 s on one H100.", "HSE06 single point of a reference in our DFT code (2 atoms): 372 s on 8 vCPUs (AMD EPYC).", "r²SCAN single point, with a search for lower states, in our DFT code, 7 runs (80 to 81 atoms): 76 to 567 s each on 8 vCPUs (AMD EPYC 9755, Intel Xeon).", "r²SCAN single point of a reference in our DFT code (2 atoms): 17 s on 8 vCPUs (AMD EPYC).", "G₀W₀ of the host in our DFT code (10 atoms): 7 s on 16 vCPUs (AMD EPYC).", "G₀W₀ of a doped supercell in our DFT code (81 atoms): 218 s on 16 vCPUs (Intel Xeon)."]}